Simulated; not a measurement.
{"formula": "AuZn3", "space_group": "Pm-3n", "property": "Mössbauer parameters", "of": {"nucleus": "197Au"}, "method": {"name": "r²SCAN", "program": "dft", "known_error": "Those of linear gold(I) were 11 to 38% too small, and those of square-planar gold(III) up to 1.9 mm/s off, most of all where the measured one is near zero."}, "notes": ["Spin–orbit coupling is left out, which can move the gradients at and beside Au. In our tests it moved some heavy elements' by next to nothing, and Bi's in Bi₂Se₃ by over half.", "The line was fitted to shifts from −1.47 to +2.45 mm/s, so one outside that range may be further off."], "caution": "The crystal's structure or ground state is in some doubt; see the notes after the results.", "structure": {"cell": {"a": 7.851}, "sites": [["Au", "2a", 0, 0, 0], ["Au", "6c", 0.25, 0, 0.5], ["Zn", "24k", 0, 0.1637, 0.3001]], "relaxed_in": "r²SCAN", "starting_structure": "a measured one from the Crystallography Open Database"}, "values": {"sites": {"Au1": {"isomer_shift_mm_per_s": null, "quadrupole_splitting_mm_per_s": 0}, "Au2": {"isomer_shift_mm_per_s": null, "quadrupole_splitting_mm_per_s": 1.51, "Vzz_1e21_V_per_m2": 14.2, "asymmetry": 0, "Vzz_axis": "along ⟨100⟩"}}}, "ground_state": {"method": "r²SCAN", "program": "dft", "energy_above_hull_meV_per_atom": 0, "magnetic_order": "none"}, "notes_on_the_results": {"notes": ["The parameters are for atoms at rest. Velocities are for the γ ray of 77.3 keV. The splitting has the sign of eQVzz, for the ground level's tabulated quadrupole moment Q of +547 mb (Stone, IAEA, INDC(NDS)-0833, 2021). A site's number counts its element's sites in the structure's order.", "At Au1 the isomer shift comes out as +2.97 mm/s.", "At Au2 the isomer shift comes out as +2.59 mm/s.", "By Löwdin's projections in the DFT code, Au1's d orbitals hold 9.75 electrons; Au2's d orbitals hold 9.75 electrons, and dxy + dx²−y² − (dxz + dyz)/2 − dz² is −0.02, with z along the axis of Vzz. These counts move charge from anions to cations, so they compare only between sites with like neighbours, and to about 0.03 electron. A positive imbalance makes Vzz more positive, but uneven p orbitals, which aren't counted, often outweigh it.", "The isomer shift is against a source in Pt, from the density at the nucleus by a straight line that is fitted to the measured shifts of 12 sites. It misses those by nearly a fifth of their range, so the shift isn't given as a value.", "The remaining notes are on the crystal's structure and ground state.", "Learned potentials relaxed some other structures of this formula and put them higher, and DFT didn't calculate them, so one may still be lower."]}, "run_times": {"this_property": ["r²SCAN single point with electric field gradients (32 atoms, 256 k-points): 1.9 min on 4 vCPUs (Intel Xeon).", "r²SCAN single point with electric field gradients on a coarser k-mesh as a check (32 atoms, 108 k-points): 29 s on 4 vCPUs (Intel Xeon).", "r²SCAN single point (32 atoms, 256 k-points): 29 s on 16 vCPUs (AMD EPYC).", "Together these used 17 vCPU-minutes."]}}